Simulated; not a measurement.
{"formula": "NaLi2YSb2", "space_group": "P-3m1", "property": "effective masses", "method": {"name": "r²SCAN without spin–orbit coupling or phonons, as the bare bands' conductivity masses, averaged over each edge's carriers at 300 K", "program": "The DFT code and BoltzTraP2 26.3.1", "known_error": "In our tests against HSE06 with spin–orbit coupling, r²SCAN's mean masses were 8% off for the electrons of 12 semiconductors and 13% off for the holes of nine, which were mostly too light."}, "notes": ["A carrier's mass is the harmonic mean over directions.", "The distance to the next band is the least at one k-point, among the states within 0.1 eV of the edge.", "Spin–orbit coupling on its heavy atoms can change the masses markedly.", "The remaining notes are on the crystal's structure and ground state.", "With spin–orbit coupling a gap in r²SCAN is usually too narrow, so it needn't be nearer the real one than the gap without."], "caution": "The crystal's structure or ground state is in some doubt; see the notes after the results.", "values": {"electron_mass_mₑ": 0.48, "electron_masses_by_direction_mₑ": {"in the ab plane": 0.39, "along c": 0.91}, "electron_density_of_states_mass_mₑ": 1.4, "effective_density_of_conduction_states_at_300_K_per_cm3": 4.2e+19, "conduction_bottom_at": "L", "distance_to_the_next_conduction_band_eV": 1.66, "hole_mass_mₑ": 0.23, "hole_masses_by_direction_mₑ": {"in the ab plane": 0.66, "along c": 0.1}, "hole_density_of_states_mass_mₑ": 0.35, "effective_density_of_valence_states_at_300_K_per_cm3": 5.1e+18, "valence_top_at": "Γ", "distance_to_the_next_valence_band_eV": 0.37}, "structure": {"cell": {"a": 4.619, "c": 7.405}, "sites": [["Na", "1a", 0, 0, 0], ["Li", "2d", "1/3", "2/3", 0.1652], ["Y", "1b", 0, 0, 0.5], ["Sb", "2d", "1/3", "2/3", 0.7397]], "relaxed_in": "r²SCAN", "starting_structure": "a calculated one, made by putting other elements into a structure from the Materials Project or the Crystallography Open Database and relaxing it with the learned potential PET-OMat"}, "ground_state": {"method": "r²SCAN", "program": "dft", "energy_above_hull_meV_per_atom": 0, "magnetic_order": "none"}, "notes_on_the_results": {"notes": ["The remaining notes are on the crystal's structure and ground state.", "In r²SCAN, a gap as narrow as this crystal's is often half the real one, or less."]}, "run_times": {"this_property": ["r²SCAN single point with band energies, 4 runs (6 atoms, 240 k-points): from 9 s (bands at 54 k-points) to 18 s (bands at 254 k-points) on 4 vCPUs (Intel Xeon), summing to 52 s.", "r²SCAN single point with band energies, 2 runs (6 atoms, 240 k-points, bands at 320 k-points): 6 to 9 s each on 16 vCPUs.", "BoltzTraP2, band interpolation and Boltzmann transport (6 atoms, 4 bands, 770 irreducible k-points): 31 s on 4 vCPUs (Intel Xeon).", "Together these used 9.5 vCPU-minutes."]}}